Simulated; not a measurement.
{"formula": "Nd2As4O9", "space_group": "P-1", "property": "dielectric response", "method": {"name": "r²SCAN perturbation theory, at 0 K", "program": "our DFT code", "known_error": "In our tests against measurements, in r²SCAN, electronic permittivities of main-group and closed-shell compounds were typically 4% too high (65 crystals); in oxides with 4f in the core, three electronic ones were within 7%."}, "notes": ["The indices and the reflectance, at normal incidence, hold well below the gap and above the vibrations, and the polarisability is by Clausius and Mossotti's relation. A single permittivity is a mean over directions, and the single index and the reflectance follow from the mean electronic permittivity. The principal indices are listed lowest first, and the birefringence is their spread.", "Tensors have x along a and y in the plane of a and b, and a Born tensor is that of the atom at its site's listed position, with a row for each direction of the field. An element's sites are numbered in the structure's order.", "The listed frequencies are harmonic, at Γ and transverse, with each degenerate set given once. Stability away from Γ wasn't calculated.", "The remaining notes are on the crystal's structure and ground state.", "Nd is calculated as trivalent, with its 4f electrons held in the core, so their moment and levels are left out. Its PAW file is pslibrary's, regenerated with an added f projector that was set by agreement with VASP.", "The gap in r²SCAN is usually too narrow, but the 4f levels that are left out, above all Pr's and Tb's, can really lie inside a wide gap, and make the real one narrower still."], "caution": "Some of these results are doubtful; see the notes after them.", "values": {"static_permittivity": null, "electronic_permittivity": 3.75, "ionic_permittivity": null, "refractive_index": 1.94, "principal_refractive_indices": [1.893, 1.95, 1.963], "birefringence": 0.07, "reflectance_below_the_gap": 0.102, "electronic_polarisability_Å3_per_formula_unit": 27.2, "static_permittivity_tensor": null, "electronic_permittivity_tensor": [[3.73, 0.01, 0.11], [0.01, 3.83, -0.05], [0.11, -0.05, 3.68]], "born_charges_e": [{"site": "Nd1", "mean": 4.32, "tensor": [[4.44, 0.13, 0.24], [-0.01, 4.9, -0.24], [-0.22, -0.21, 3.61]]}, {"site": "Nd2", "mean": 3.8, "tensor": [[3.9, -0.18, 0.11], [-0.01, 3.38, -0.01], [-0.1, 0, 4.11]]}, {"site": "As1", "mean": 2.66, "tensor": [[2.31, 0.17, 0.57], [-0.19, 2.68, -0.06], [0.77, 0.32, 2.99]]}, {"site": "As2", "mean": 2.41, "tensor": [[2.76, 0.22, -0.31], [-0.1, 2.42, -0.24], [-0.28, -0.16, 2.04]]}, {"site": "As3", "mean": 2.73, "tensor": [[2.57, -0.03, -0.11], [0.24, 3.5, 0.08], [-0.11, 0.03, 2.13]]}, {"site": "As4", "mean": 2.68, "tensor": [[2.15, -0.27, 0.61], [0.12, 2.68, 0.11], [0.61, -0.33, 3.21]]}, {"site": "O1", "mean": -2.01, "tensor": [[-2.6, -0.6, -0.69], [-0.84, -2.37, -0.45], [-0.12, -0.05, -1.08]]}, {"site": "O2", "mean": -2.0, "tensor": [[-3.19, 0.08, -0.79], [0.04, -1.12, 0.06], [-2.09, 0.12, -1.71]]}, {"site": "O3", "mean": -2.03, "tensor": [[-2.72, 0.65, -0.72], [0.81, -1.79, 0.82], [-0.09, 0.4, -1.57]]}, {"site": "O4", "mean": -2.05, "tensor": [[-1.62, -0.1, -0.41], [-0.07, -3.31, -0.14], [-0.11, 0.08, -1.24]]}, {"site": "O5", "mean": -1.92, "tensor": [[-0.85, -0.02, 0.14], [-0.06, -3.41, -0.1], [0.18, -0.06, -1.5]]}, {"site": "O6", "mean": -2.11, "tensor": [[-1.13, 0.24, -0.21], [0.12, -2.09, 0.98], [0.31, 0.51, -3.11]]}, {"site": "O7", "mean": -2.1, "tensor": [[-2.24, 0.1, 0.83], [0.24, -1.55, 0], [0.33, 0.05, -2.5]]}, {"site": "O8", "mean": -2.13, "tensor": [[-1.41, -0.18, 0.2], [-0.04, -2.06, -0.69], [0.76, -0.45, -2.92]]}, {"site": "O9", "mean": -2.24, "tensor": [[-2.39, -0.21, 0.54], [-0.26, -1.87, -0.15], [0.18, -0.24, -2.46]]}], "infrared_active_frequencies_cm-1": [22, 75, 82, 96, 99, 123, 128, 139, 146, 158, 165, 182, 186, 191, 202, 211, 231, 241, 247, 264, 280, 292, 317, 333, 344, 361, 377, 398, 428, 440, 474, 503, 513, 577, 615, 624, 651, 690, 782, 788, 801, 808], "permittivity_that_each_adds": null, "other_optical_frequencies_cm-1": [47, 67, 80, 87, 91, 106, 113, 119, 125, 132, 141, 143, 151, 159, 171, 184, 201, 205, 213, 219, 250, 259, 262, 275, 306, 318, 332, 360, 374, 397, 401, 438, 449, 470, 508, 528, 577, 580, 628, 661, 669, 771, 798, 807, 836], "highest_polar_longitudinal_frequency_cm-1": 846}, "structure": {"cell": {"a": 6.911, "b": 7.686, "c": 9.709, "alpha": 96.06, "beta": 104.14, "gamma": 104.46}, "sites": [["Nd", "2i", 0.2198, 0.0321, 0.4054], ["Nd", "2i", 0.2485, 0.5574, 0.3809], ["As", "2i", 0.1774, 0.2767, 0.0644], ["As", "2i", 0.2515, 0.4208, 0.7123], ["As", "2i", 0.3077, 0.8482, 0.7049], ["As", "2i", 0.3179, 0.7394, 0.0827], ["O", "2i", 0.0034, 0.2761, 0.6709], ["O", "2i", 0.1013, 0.8157, 0.9932], ["O", "2i", 0.1281, 0.9554, 0.6274], ["O", "2i", 0.1388, 0.6032, 0.6423], ["O", "2i", 0.1794, 0.516, 0.1152], ["O", "2i", 0.2219, 0.2512, 0.2438], ["O", "2i", 0.3436, 0.3691, 0.5616], ["O", "2i", 0.3621, 0.8358, 0.2602], ["O", "2i", 0.409, 0.8336, 0.5532]], "relaxed_in": "r²SCAN", "starting_structure": "a calculated one from the Materials Project"}, "ground_state": {"method": "r²SCAN", "program": "our DFT code", "energy_above_hull_meV_per_atom": 1, "magnetic_order_without_4f_moments": "none"}, "notes_on_the_results": {"notes": ["The static permittivity is too unsure to count as a result. A polar vibration, at 22 cm⁻¹, is too near zero to tell whether the crystal would distort, since for such a vibration a real frequency under 23 cm⁻¹ can't be told from an imaginary one. As calculated, the static permittivity would be principal values of 8.97, 10.5 and 15.0, with a mean of 11.5. The polar vibrations' mean frequency, weighted by what each adds and taken over inverse squares, is only roughly 41 cm⁻¹.", "The lowest optical vibration's kinetic energy is 48% As, 40% O and 12% Nd, and the highest one's 88% O and 12% As.", "The structure's symmetry forbids piezoelectricity."]}, "run_times": {"this_property": ["Our DFT code, r²SCAN DFPT Γ-point phonons, permittivity and Born charges with their ground state (30 atoms, 24 k-points, 192-point k-mesh for the field's response in a reduced basis): 34 min on 16 vCPUs (AMD EPYC 9R45)."]}}